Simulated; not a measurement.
{"formula": "Sr3Ti2O7", "space_group": "I4/mmm", "property": "the gap, split-off energies, and Rashba and valley splittings of an insulator", "method": {"name": "a study of the band edges with spin–orbit coupling, starting from the crystal as relaxed in r²SCAN", "program": "dft", "settings": {"functional": "r2SCAN"}, "run_in": "r²SCAN with spin–orbit coupling", "as_run": ["The DFT code calculated the crystal again in r²SCAN with spin–orbit coupling, self-consistently and with no atom moved."], "in_general": "The DFT code finds the band edges self-consistently with spin–orbit coupling, on the ground state's structure. A Rashba or other linear coefficient is half the slope at which the spins' branches part, from where time reversal joins them. In r²SCAN, split-off energies lie typically 5% under the measurements in Carrier and Wei (arXiv:cond-mat/0403409). One giant Rashba splitting matches Sakano's photoemission (arXiv:1205.3005). The gaps are too narrow. The DFT code gives the levels and spins. Our own scripts take their differences and slopes, and take the crystal field out of a split-off energy by Hopfield's model."}, "notes": ["The DFT code calculated the crystal again in r²SCAN with spin–orbit coupling, self-consistently and with no atom moved.", "The crystal has an inversion, which with time reversal keeps every level twofold, so no band's spins are split."], "structure": {"cell": {"a": 3.902, "c": 20.343}, "sites": [["Sr", "2a", 0, 0, 0], ["Sr", "4e", 0, 0, 0.1843], ["Ti", "4e", 0, 0, 0.4024], ["O", "2b", 0, 0, 0.5], ["O", "4e", 0, 0, 0.3064], ["O", "8g", 0, 0.5, 0.0961]], "relaxed_in": "r²SCAN", "starting_structure": "a measured one from the Crystallography Open Database"}, "values": {"band_gap_with_spin–orbit_coupling_in_r²SCAN_in_eV": 2.34, "split-off_energy_of_the_valence_edge_in_r²SCAN_in_eV": null, "spin_splitting_at_the_valence_edge_in_r²SCAN_in_meV": 0, "linear_coefficient_of_the_valence_edge's_spin_splitting_in_r²SCAN_in_eV_Å": 0, "share_of_Rashba's_pattern_in_the_valence_edge's_spins_in_r²SCAN_in_%": 0, "share_of_the_valence_edge's_spins_on_one_axis_in_r²SCAN_in_%": null, "overall_share_of_the_valence_edge's_spins_on_one_axis_in_r²SCAN_in_%": null, "split-off_energy_of_the_conduction_edge_in_r²SCAN_in_eV": null, "spin_splitting_at_the_conduction_edge_in_r²SCAN_in_meV": 0, "linear_coefficient_of_the_conduction_edge's_spin_splitting_in_r²SCAN_in_eV_Å": 0, "share_of_Rashba's_pattern_in_the_conduction_edge's_spins_in_r²SCAN_in_%": 0, "share_of_the_conduction_edge's_spins_on_one_axis_in_r²SCAN_in_%": null, "overall_share_of_the_conduction_edge's_spins_on_one_axis_in_r²SCAN_in_%": null, "valley_splitting_of_the_valence_edge_in_r²SCAN_in_meV": 0}, "notes_on_the_results": {"notes": ["Band gap with the coupling: 2.34 eV, indirect, from a point near k = (0.5, 0.5, 0.01) to Γ, against 2.35 eV without it. Here k is in the reciprocal axes of the conventional cell.", "Without the coupling, neither edge is a threefold level that lies clear of the other bands, so no split-off energy is given."]}, "run_times": {"this_calculation": ["r²SCAN+SOC single point with band energies (12 atoms, 64 k-points, with a search for the band edges over many further k-points): 16 s on 16 vCPUs (Intel Xeon)."]}}